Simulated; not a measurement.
{"property": "hyperfine couplings of a paramagnetic defect, as ESR and ENDOR would see them", "host": "β-Si₃N₄", "formula": "Si3N4", "defect": "an interstitial Rh", "symbol": "Rh_i", "charge": 0, "spin_S": "1/2", "method": "Every coupling is calculated by DFT, and not measured, in the plane-wave PAW program VASP 6.6.1 (a patched build), with the tensors as in Szász, Hornos, Marsman and Gali (Phys. Rev. B 88, 075202). Each is under its method's name: the screened hybrid HSE06; DD-PBE0, an unscreened hybrid with a share of 1/ε∞ = 0.248 of exact exchange (with ε∞ from r²SCAN in our DFT code); the meta-GGA r²SCAN; or the GGA PBEsol. With less exact exchange a trapped carrier tends to spread further. The cell has 168 sites, on r²SCAN's lattice from our DFT code, with the Γ point alone, a cutoff of 400 eV and the PAW files N, Rh_sv_GW and Si_GW. The starting structure and the spin came from an earlier search over sites, shapes and spins, in r²SCAN and HSE06 in our DFT code. HSE06 relaxed it at that spin, aiming at forces under 0.05 eV/Å. Each method was then made self-consistent at that one structure and spin, from HSE06's orbitals. The contact term includes VASP's perturbative term for the core's polarisation at N and Rh, which VASP finds with a GGA's potential in every method. It leaves out the frozen core's polarisation at Si. The calculation is scalar-relativistic, with no spin–orbit coupling, and so has no g shift and no orbital term. It has no vibrations either. Nuclear spins, moments and abundances are from EasySpin's table, after Stone (IAEA INDC(NDS)-0658 and 0650).", "lab_check": "For transition-metal guests' own nuclei, the method missed its check against 28 measured couplings: HSE06's median error in a coupling's size was 39%, with 8 within 30%. DD-PBE0's was 39%, r²SCAN's 51% and PBEsol's 48%. Even the 16 d³ and d⁵ ions of V to Fe, which have little orbital moment, were all too small in size in HSE06, by 30 to 57%. The 5 d⁷ and d⁸ ions of Co, Ni and Cu, whose orbital term is left out, were all too large, by 15 to 216%. For nuclei other than transition-metal guests' own, the method passed its check against 73 measured couplings of 45 centres: HSE06's median error in a coupling's size was 7%, with 65 within 30%. DD-PBE0's was 7%, r²SCAN's 10% and PBEsol's 19%. HSE06's median error in 16 measured quadrupole couplings' sizes was 8%, and 58 of 71 centres had the point group of their source's model. Signs weren't checked, and many of the measured values were read from abstracts or from others' tables. Another 8 measured centres have no finished calculation.", "known_error": "In tests in HSE06 on a few centres, the largest coupling of the atom with the most spin changed by up to 7% in a cell twice as large (5 centres, in SiC, AlN, Si₃N₄ and HfO₂), by up to 3% with a higher cutoff and finer grids (9 centres), and by under 1% when relaxed further (10). In the first two of those tests, weaker couplings changed by up to 11% and 6%. All of those were at the Γ point. For five more centres in smaller cells of InGaZnO₄, In₂O₃ and ZnO, three of them at a mean-value point, the higher cutoff and finer grids changed none by over 4%. In narrower gaps the spin reaches further, and the errors are larger: for Se⁺ in Si, in PBEsol, 512 sites on a mesh changed the nearest Si's coupling by about 20%, and a weaker one by over a factor of two. Each PAW file was tested on a few small radicals or free ions, against all-electron X2C in PySCF in the same functional, with the coupling's operator by our own code. Each isotope below has VASP's error in a for the worst test with s-like spin, and for the worst with pure p or d spin, whose a comes from polarisation alone, where there was such a test. Those errors are percentages of the all-electron HSE06 value, and a positive one lies on the side away from zero. With p or d spin, much of r²SCAN's and PBEsol's difference from HSE06 in a is this error in the core's treatment, so b and the atoms' spins compare the functionals more fairly. The field gradients weren't tested in that way. Quadrupole couplings of B, Zn, Ga, Ge and In may be somewhat off. Searching 47 defects again, with three times the random moves, found a state that was over 0.1 eV lower at 5 of their 154 stable charges (3%), all in oxides.", "definitions": "Couplings are for H = S·A·I, with the state's whole spin S, and include the sign of the isotope's magnetic moment. The isotropic part a is the contact term. The axial part b is half of the dipolar principal value of largest size, so an axial tensor has a + 2b along its axis and a − b across it. At g = 2, 28.0 MHz splits a line by 1 mT. Vzz is the electric field gradient's principal value of largest size, and η is |Vxx − Vyy|/|Vzz|. In the methods other than HSE06, b and Vzz are from the principal values whose axes lie nearest to HSE06's. An atom's spin is the net spin, in electrons, of all the space that is nearer to it than to any other atom, so a vacancy's is shared among its neighbours. The parts by angular momentum are those within its PAW sphere, which misses much of a diffuse orbital and can take in some of a neighbour's. Places are in Å from the defect's middle. They and the axes are in the Cartesian frame of the primitive cell below. A small v is a vacancy.", "notes": ["Spin lies in the d shell of Rh. Except in high-spin d⁵ and octahedral d³, the missing orbital term can change its couplings by up to a factor of three, or even their sign.", "A list of an atom's neighbours stops at twelve, so more can lie within its range of lengths."], "structure_in_HSE06": {"in_words": "One Rh lies between the sites, with 7 N at 2.38 to 2.99 Å and 5 Si at 2.52 to 2.89 Å.", "atoms_as_element_x_y_z_spin": ["Rh 0.00 0.00 0.00 0.88", "N 2.33 -0.01 -0.47 0.02", "N 0.92 -1.99 1.00 0.06"]}, "spin_on_all_atoms_by_element": {"HSE06": {"N": 0.13, "Rh": 0.88, "Si": -0.01}, "DD-PBE0": {"N": 0.13, "Rh": 0.88, "Si": -0.01}, "r²SCAN": {"N": 0.15, "Rh": 0.87, "Si": -0.01}, "PBEsol": {"N": 0.19, "Rh": 0.81, "Si": 0.0}}, "isotopes": {"¹⁰³Rh": {"I": "1/2", "γ/2π_MHz/T": -1.348, "natural_abundance_percent": 100.0, "tests_on_radicals": {"with pure d spin": {"all_electron_a_in_HSE06_MHz": 95.3, "VASP's_error_percent": {"HSE06": 2, "r²SCAN": 7, "PBEsol": 1}}}}, "¹⁴N": {"I": "1", "γ/2π_MHz/T": 3.078, "Q_barn": 0.02044, "natural_abundance_percent": 99.632, "tests_on_radicals": {"with s-like spin": {"all_electron_a_in_HSE06_MHz": 127, "VASP's_error_percent": {"HSE06": 2, "r²SCAN": 13, "PBEsol": 5}}, "with pure p spin": {"all_electron_a_in_HSE06_MHz": 26.2, "VASP's_error_percent": {"HSE06": 6, "r²SCAN": 67, "PBEsol": 22}}, "VASP's_error_in_b_in_HSE06_percent": 3}}, "²⁹Si": {"I": "1/2", "γ/2π_MHz/T": -8.465, "natural_abundance_percent": 4.6832, "tests_on_radicals": {"with s-like spin": {"all_electron_a_in_HSE06_MHz": -416, "VASP's_error_percent": {"HSE06": 1, "r²SCAN": -5, "PBEsol": 2}}, "with pure p spin": {"all_electron_a_in_HSE06_MHz": -145, "VASP's_error_percent": {"HSE06": 3, "r²SCAN": -15, "PBEsol": 8}}, "VASP's_error_in_b_in_HSE06_percent": -1}}}, "about_the_shells": "No symmetry was imposed on the runs. The approximate point group has those of the crystal's operations that keep the nearby atoms within 0.07 Å (0.2 Å in a flexible network, if its bonds match), and the main spins and their couplings within 15%, in HSE06 or on a mesh if one was run. Spins and tensors are averaged over it, since the supercell and its k-point often have less symmetry than the defect. Where they split like nuclei by more than that, the group found is too low. A shell is the nuclei of one element that lie about as far from the defect's middle and whose principal values match within about 5% of the largest, by symmetry or by chance. Its values are their mean, and its place, neighbours and axis are those of one of them. Only the defect's own atoms, those with the most spin and the most strongly coupled are given, and none that lies nearly as close to the defect's image in the next cell. The values are for one frozen structure, whose spin can be gathered on fewer atoms than ESR finds. A real centre that hops or tunnels between like distortions shows their average, and one on another of the host's sites may differ.", "approximate_point_group": "C1", "shells": [{"nucleus": "¹⁰³Rh", "count": 1, "role": "the defect's own and the one with the most spin in HSE06", "place_Å": "0.00 0.00 0.00", "neighbours": "4 N at 2.38 to 2.58 Å and 2 Si at 2.52 to 2.72 Å", "spin_on_each_atom": {"HSE06": 0.881, "DD-PBE0": 0.881, "r²SCAN": 0.866, "PBEsol": 0.815}, "spin_in_its_sphere_in_HSE06": {"s": -0.001, "p": 0.001, "d": 0.846}, "isotropic_a_MHz": {"HSE06": 85.2, "DD-PBE0": 87.1, "r²SCAN": 107, "PBEsol": 51.7}, "core's_part_of_a_in_HSE06_MHz": 16.0, "axial_b_MHz": {"HSE06": -21.5, "DD-PBE0": -21.5, "r²SCAN": -20.2, "PBEsol": -21.0}, "principal_values_in_HSE06_MHz": [128, 85.3, 42.3]}, {"nucleus": "¹⁴N", "count": 1, "place_Å": "0.92 -1.99 1.00", "from_the_nearest_atom_with_the_most_spin_Å": 2.41, "neighbours": "3 Si at 1.75 to 1.76 Å and 1 Rh at 2.41 Å", "spin_on_each_atom": {"HSE06": 0.059, "DD-PBE0": 0.059, "r²SCAN": 0.067, "PBEsol": 0.077}, "spin_in_its_sphere_in_HSE06": {"s": 0.006, "p": 0.036}, "isotropic_a_MHz": {"HSE06": 17.4, "DD-PBE0": 17.4, "r²SCAN": 19.6, "PBEsol": 17.9}, "core's_part_of_a_in_HSE06_MHz": -2.69, "axial_b_MHz": {"HSE06": 3.23, "DD-PBE0": 3.23, "r²SCAN": 3.68, "PBEsol": 4.0}, "principal_values_in_HSE06_MHz": [23.9, 14.3, 14.1], "axis_of_b_in_HSE06": "-0.42 0.85 -0.31", "quadrupole_coupling_eQVzz/h_MHz": {"HSE06": -1.56, "DD-PBE0": -1.57, "r²SCAN": -1.49, "PBEsol": -1.28}, "η_in_HSE06": 0.24}, {"nucleus": "¹⁴N", "count": 1, "place_Å": "-1.08 2.30 -0.46", "from_the_nearest_atom_with_the_most_spin_Å": 2.58, "neighbours": "3 Si at 1.75 Å", "spin_on_each_atom": {"HSE06": 0.029, "DD-PBE0": 0.029, "r²SCAN": 0.032, "PBEsol": 0.037}, "spin_in_its_sphere_in_HSE06": {"s": 0.003, "p": 0.015}, "isotropic_a_MHz": {"HSE06": 7.3, "DD-PBE0": 7.31, "r²SCAN": 8.56, "PBEsol": 7.62}, "core's_part_of_a_in_HSE06_MHz": -1.12, "axial_b_MHz": {"HSE06": 1.5, "DD-PBE0": 1.51, "r²SCAN": 1.74, "PBEsol": 1.86}, "principal_values_in_HSE06_MHz": [10.3, 5.82, 5.78], "axis_of_b_in_HSE06": "-0.43 0.90 0.02", "quadrupole_coupling_eQVzz/h_MHz": {"HSE06": -1.62, "DD-PBE0": -1.63, "r²SCAN": -1.58, "PBEsol": -1.34}, "η_in_HSE06": 0.09}, {"nucleus": "¹⁴N", "count": 1, "place_Å": "2.33 -0.01 -0.47", "from_the_nearest_atom_with_the_most_spin_Å": 2.38, "neighbours": "3 Si at 1.75 Å and 1 Rh at 2.38 Å", "spin_on_each_atom": {"HSE06": 0.021, "DD-PBE0": 0.021, "r²SCAN": 0.025, "PBEsol": 0.028}, "spin_in_its_sphere_in_HSE06": {"s": 0.002, "p": 0.014}, "isotropic_a_MHz": {"HSE06": 5.51, "DD-PBE0": 5.51, "r²SCAN": 6.41, "PBEsol": 5.14}, "core's_part_of_a_in_HSE06_MHz": -1.08, "axial_b_MHz": {"HSE06": 1.52, "DD-PBE0": 1.52, "r²SCAN": 1.73, "PBEsol": 1.75}, "principal_values_in_HSE06_MHz": [8.54, 4.05, 3.94], "axis_of_b_in_HSE06": "0.98 -0.13 -0.16", "quadrupole_coupling_eQVzz/h_MHz": {"HSE06": -1.46, "DD-PBE0": -1.47, "r²SCAN": -1.41, "PBEsol": -1.18}, "η_in_HSE06": 0.17}, {"nucleus": "²⁹Si", "count": 1, "place_Å": "0.12 -2.47 -0.49", "from_the_nearest_atom_with_the_most_spin_Å": 2.52, "neighbours": "4 N at 1.74 to 1.76 Å", "spin_on_each_atom": {"HSE06": -0.007, "DD-PBE0": -0.007, "r²SCAN": -0.009, "PBEsol": -0.005}, "spin_in_its_sphere_in_HSE06": {"s": -0.001, "p": -0.002, "d": -0.001}, "isotropic_a_MHz": {"HSE06": 5.37, "DD-PBE0": 5.35, "r²SCAN": 5.91, "PBEsol": 5.89}, "axial_b_MHz": {"HSE06": 0.3, "DD-PBE0": 0.3, "r²SCAN": 0.38, "PBEsol": 0.29}, "principal_values_in_HSE06_MHz": [5.96, 5.2, 4.95], "axis_of_b_in_HSE06": "0.76 0.63 -0.18"}, {"nucleus": "¹⁴N", "count": 1, "place_Å": "-1.53 -1.83 -0.47", "from_the_nearest_atom_with_the_most_spin_Å": 2.43, "neighbours": "3 Si at 1.74 to 1.76 Å and 1 Rh at 2.43 Å", "spin_on_each_atom": {"HSE06": 0.014, "DD-PBE0": 0.014, "r²SCAN": 0.015, "PBEsol": 0.02}, "spin_in_its_sphere_in_HSE06": {"s": 0.001, "p": 0.009}, "isotropic_a_MHz": {"HSE06": 3.08, "DD-PBE0": 3.07, "r²SCAN": 3.51, "PBEsol": 3.08}, "core's_part_of_a_in_HSE06_MHz": -0.7, "axial_b_MHz": {"HSE06": 1.12, "DD-PBE0": 1.12, "r²SCAN": 1.27, "PBEsol": 1.35}, "principal_values_in_HSE06_MHz": [5.32, 2.04, 1.88], "axis_of_b_in_HSE06": "0.46 0.86 0.22", "quadrupole_coupling_eQVzz/h_MHz": {"HSE06": -1.59, "DD-PBE0": -1.59, "r²SCAN": -1.55, "PBEsol": -1.33}, "η_in_HSE06": 0.15}, {"nucleus": "²⁹Si", "count": 1, "place_Å": "2.33 -0.95 1.01", "from_the_nearest_atom_with_the_most_spin_Å": 2.72, "neighbours": "4 N at 1.73 to 1.75 Å", "spin_on_each_atom": {"HSE06": -0.003, "DD-PBE0": -0.003, "r²SCAN": -0.003, "PBEsol": -0.002}, "spin_in_its_sphere_in_HSE06": {"p": -0.002}, "isotropic_a_MHz": {"HSE06": 2.11, "DD-PBE0": 2.07, "r²SCAN": 2.33, "PBEsol": 1.99}, "axial_b_MHz": {"HSE06": -0.46, "DD-PBE0": -0.46, "r²SCAN": -0.48, "PBEsol": -0.45}, "principal_values_in_HSE06_MHz": [2.7, 2.44, 1.19], "axis_of_b_in_HSE06": "0.87 -0.21 0.44"}, {"nucleus": "²⁹Si", "count": 1, "place_Å": "2.32 -0.98 -1.93", "from_the_nearest_atom_with_the_most_spin_Å": 3.18, "neighbours": "4 N at 1.73 to 1.75 Å", "spin_on_each_atom": {"HSE06": 0.0, "DD-PBE0": 0.0, "r²SCAN": 0.0, "PBEsol": 0.0}, "isotropic_a_MHz": {"HSE06": 2.01, "DD-PBE0": 2.0, "r²SCAN": 2.46, "PBEsol": 1.94}, "axial_b_MHz": {"HSE06": -0.42, "DD-PBE0": -0.42, "r²SCAN": -0.41, "PBEsol": -0.39}, "principal_values_in_HSE06_MHz": [2.52, 2.35, 1.18], "axis_of_b_in_HSE06": "0.80 -0.22 -0.56"}], "agreement_between_methods": {"about": "Each is against HSE06. The overlap is 1 − Σ|s − s′|/Σ(|s| + |s′|) over all atoms, and is 1 where their spins are the same. The counts and the mean are over the shells above that have a principal value of 5 MHz or more in HSE06, and the mean is of the changes' sizes, in the principal value whose axis lies nearest to that of HSE06's largest. DD-PBE0 has nearly HSE06's share of exact exchange in this host, so their agreement is little test.", "DD-PBE0": {"overlap_of_the_atoms'_spins": 1.0, "shells_with_the_same_sign_of_a": "6 of 6", "same_strongest_shell": true, "mean_change_in_the_largest_principal_value_percent": 0}, "r²SCAN": {"overlap_of_the_atoms'_spins": 0.98, "shells_with_the_same_sign_of_a": "6 of 6", "same_strongest_shell": true, "mean_change_in_the_largest_principal_value_percent": 14}, "PBEsol": {"overlap_of_the_atoms'_spins": 0.94, "shells_with_the_same_sign_of_a": "6 of 6", "same_strongest_shell": true, "mean_change_in_the_largest_principal_value_percent": 11}}, "host_crystal": {"space_group": "P6_3/m", "primitive_cell_Å": ["0.0000 0.0000 -2.9061", "3.8027 -6.5865 0.0000", "-7.6055 0.0000 0.0000"], "supercell_matrix": [[0, 2, 1], [0, 1, -1], [-4, -1, 0]], "nearest_image_Å": 13.2}, "run_times": ["a rough start in PBEsol or PBEsol+U, an HSE06 relaxation, and the couplings in HSE06 and then in the three other methods, in VASP (169 atoms): 3,498 s on 16 vCPUs (AMD EPYC)."]}